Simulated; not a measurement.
{"formula": "La3Pd3Au", "space_group": "C2/m", "property": "Mössbauer parameters", "of": {"nucleus": "197Au"}, "method": {"name": "r²SCAN", "program": "dft", "known_error": "Those of linear gold(I) were 11 to 38% too small, and those of square-planar gold(III) up to 1.9 mm/s off, most of all where the measured one is near zero."}, "notes": ["Spin–orbit coupling is left out, which can move the gradients at and beside Au. In our tests it moved some heavy elements' by next to nothing, and Bi's in Bi₂Se₃ by over half.", "Where the asymmetry is near 1, the signs and Vzz's axis say little.", "The line was fitted to shifts from −1.47 to +2.45 mm/s, so one outside that range may be further off."], "structure": {"cell": {"a": 10.999, "b": 4.107, "c": 15.92, "beta": 106.6}, "sites": [["La", "4i", 0.0265, 0, 0.3896], ["La", "4i", 0.1047, 0, 0.9239], ["La", "4i", 0.2285, 0, 0.2243], ["Pd", "4i", 0.3676, 0, 0.4695], ["Pd", "4i", 0.3818, 0, 0.9248], ["Pd", "4i", 0.5029, 0, 0.2243], ["Au", "4i", 0.2695, 0, 0.6271]], "relaxed_in": "r²SCAN", "starting_structure": "a calculated one from the Alexandria database"}, "values": {"sites": {"Au": {"isomer_shift_mm_per_s": null, "quadrupole_splitting_mm_per_s": 2.51, "Vzz_1e21_V_per_m2": 20.8, "asymmetry": 0.95, "Vzz_axis": "at 82° to its shortest bond (to Pd)"}}}, "ground_state": {"method": "r²SCAN", "program": "dft", "energy_above_hull_meV_per_atom": 41, "magnetic_order": "none"}, "notes_on_the_results": {"notes": ["The parameters are for atoms at rest. Velocities are for the γ ray of 77.3 keV. The splitting has the sign of eQVzz, for the ground level's tabulated quadrupole moment Q of +547 mb (Stone, IAEA, INDC(NDS)-0833, 2021).", "At Au the isomer shift comes out as +6.59 mm/s.", "By Löwdin's projections in the DFT code, Au's d orbitals hold 9.60 electrons, and dxy + dx²−y² − (dxz + dyz)/2 − dz² is +0.02, with z along the axis of Vzz. These counts move charge from anions to cations, so they compare only between sites with like neighbours, and to about 0.03 electron. A positive imbalance makes Vzz more positive, but uneven p orbitals, which aren't counted, often outweigh it.", "The isomer shift is against a source in Pt, from the density at the nucleus by a straight line that is fitted to the measured shifts of 12 sites. It misses those by nearly a fifth of their range, so the shift isn't given as a value."]}, "run_times": {"this_property": ["r²SCAN single point with electric field gradients (14 atoms, 576 k-points): 60 s on 16 vCPUs (Intel Xeon).", "r²SCAN single point with electric field gradients on a coarser k-mesh as a check (14 atoms, 288 k-points): 2.7 min on 4 vCPUs (Intel Xeon).", "r²SCAN single point (14 atoms, 288 k-points): 49 s on 16 vCPUs (Intel Xeon).", "Together these used 40 vCPU-minutes."]}}